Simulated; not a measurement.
{"formula": "Ti5Zn2", "space_group": "C2/m", "property": "Bader charges", "method": {"name": "r²SCAN, with Bader's analysis of an all-electron density by linearised augmented plane waves (LAPW), on the structure that was relaxed by PAW", "program": "The DFT code, after a first analysis in the DFT code", "known_error": "LAPW is used since a first analysis by PAW showed a very flat density between the atoms. There a small change of the density can create, remove or multiply the electrons outside the atoms, and the DFT code warns that even a small error or strain can change an atom's charge by over 1 e. We give no figure for LAPW's own error, and these values are for one functional, one volume and one k-mesh, and for its default basis. A larger basis can still change or remove a faint maximum."}, "notes": ["Sites are numbered by element in the order of the structure's list, and are given only where an element's atoms differ by 0.05 e or more.", "A Bader charge is not an oxidation state: in a salt it's usually smaller, and in an alloy it also counts how the atoms share the space.", "Our own script averages the atoms' charges, and gives any maximum of the density on a bond between two like atoms of a non-metal or metalloid to those atoms.", "Electrons between the atoms, as in an electride, count as an atom's unless the density has a maximum there."], "caution": "The crystal's structure or ground state is in some doubt; see the notes after the results.", "values": {"mean_charges_e": {"Ti": 0.58, "Zn": -1.28}, "charges_of_unlike_sites_e": {"Ti1": 0.71, "Ti2": 0.69, "Ti3": 0.41}, "mean_basin_volumes_Å3": {"Ti": 14.5, "Zn": 20.2}, "electrons_outside_the_atoms_per_formula_unit": 0.33}, "structure": {"cell": {"a": 10.985, "b": 3, "c": 7.122, "beta": 103.42}, "sites": [["Ti", "2a", 0, 0, 0], ["Ti", "4i", 0.1385, 0, 0.44], ["Ti", "4i", 0.279, 0, 0.8426], ["Zn", "4i", 0.4319, 0, 0.2696]], "relaxed_in": "r²SCAN", "starting_structure": "a calculated one from the Alexandria database"}, "ground_state": {"method": "r²SCAN", "program": "dft", "energy_above_hull_meV_per_atom": 48, "magnetic_order": "ferrimagnetic", "kind_of_order_is_decided_in_this_method": false}, "notes_on_the_results": {"notes": ["The density has maxima away from the nuclei, whose 0.33 electrons per formula unit belong to no atom.", "Those maxima are faint: on the way to a nearby nucleus the density falls by at most 0.41%. The charges of a formula unit's atoms add up to the electrons outside the atoms, and so depend on them too.", "Without the faint maxima, the charge of one of Ti's sites would be about 0.13 e lower, by a rough estimate that shares each maximum equally among its nearest atoms.", "No other run in this record confirms LAPW's figures.", "The LAPW run was spin-polarised, and its cell of 14 atoms ended with an absolute magnetisation of 3.62 μB, for the first analysis's 3.45.", "The remaining notes are on the crystal's structure and ground state.", "The magnetic order is undecided, since the lowest states are too close to rank with confidence. DFT often gives a metal weak moments that the real one lacks, so this one's may not be real.", "In its magnetic order, a distortion strains the crystal by up to 0.5% and shifts atoms by up to 0.01 Å, which is averaged out in the structure that is given."]}, "run_times": {"this_property": ["r²SCAN single point with Bader charges (14 atoms, 480 k-points, spin-polarised): 3.7 min on 16 vCPUs (AMD EPYC).", "r²SCAN all-electron LAPW single point with Bader charges (14 atoms, 480 k-points, spin-polarised): 25 min on 16 vCPUs (Intel Xeon).", "Together these used 7.7 vCPU-hours."]}}